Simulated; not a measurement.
{"formula": "YBi3O6", "space_group": "R-3", "property": "lattice thermal conductivity", "of": {"temperature_K": 300}, "method": {"name": "harmonic phonons by finite displacements in r²SCAN", "program": "Our DFT code for the forces and phonopy 4.13 for the interpolation, with our own scripts for the force constants and sums", "known_error": "In our tests of r²SCAN, 11 of 136 crystals with a measured structure had an imaginary mode, and in 7 crystals whose lowest mode was at 20i to 73i cm⁻¹, VASP's lay within 9 cm⁻¹ of it."}, "notes": ["Wavevectors q are in the reciprocal axes of the conventional cell.", "The vibrations are calculated without spin–orbit coupling, which can shift them with such heavy atoms.", "The remaining notes are on the crystal's structure and ground state.", "With spin–orbit coupling a gap in r²SCAN is usually too narrow, so it needn't be nearer the real one than the gap without."], "caution": "Some of these results are doubtful; see the notes after them.", "structure": {"cell": {"a": 10.379, "c": 11.126}, "sites": [["Y", "3a", 0, 0, 0], ["Y", "3b", 0, 0, 0.5], ["Bi", "18f", 0.0496, 0.2561, 0.2078], ["O", "18f", 0.0212, 0.1739, 0.8649], ["O", "18f", 0.0517, 0.2044, 0.3917]], "relaxed_in": "r²SCAN", "starting_structure": "a calculated one from the Materials Project"}, "values": {"conductivity_W_per_m_K": null}, "ground_state": {"method": "r²SCAN", "program": "our DFT code", "energy_above_hull_meV_per_atom": 88, "magnetic_order": "none"}, "notes_on_the_results": {"notes": ["No conductivity was calculated, since the Boltzmann equation needs every phonon to be real.", "There are imaginary modes at 2 of the 4 wavevectors that were calculated. The lowest calculated mode is 56i cm⁻¹ at q = (0, 0, 3/2). It has 56% of its kinetic energy on Bi and 41% on O, and moves the atoms mostly perpendicular to c. O moves furthest. So the crystal would distort at 0 K, unless zero-point motion prevents it. Heat can make such a structure stable, which harmonic phonons can't show.", "The remaining notes are on the crystal's structure and ground state.", "Without spin–orbit coupling, a wide gap in r²SCAN of an oxide of Bi is typically within about 10% of the measured edge of absorption."]}, "run_times": {"this_property": ["Our DFT code, r²SCAN single point (20 atoms, 4×4×4 k-mesh): 24 s on 4 vCPUs (AMD EPYC).", "Our DFT code, r²SCAN single point, 95 runs: from 9 s (20 atoms, 4×4×4 k-mesh) to 49 s (40 atoms, 32 k-points) on 16 vCPUs (AMD EPYC), summing to 52 min.", "Our DFT code, r²SCAN DFPT permittivity and Born charges with their ground state (20 atoms, 54 k-points, further k-points of its own for the field's response): 11 s on 16 vCPUs (AMD EPYC).", "phonopy, phonon spectrum and thermal properties from given force constants (20 atoms): 4 s on 4 vCPUs (AMD EPYC).", "phonopy, phonon density of states from given force constants (20 atoms): 2 s on 4 vCPUs (AMD EPYC).", "Together these used 14 vCPU-hours."]}}